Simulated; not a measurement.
{"formula": "AgSbSe3", "space_group": "C2/m", "property": "relaxed structure and formation energy", "method": {"name": "r²SCAN+rVV10", "program": "dft", "known_error": "On compounds with a large volume per atom in our tests, it missed measured formation enthalpies by 0.06 eV per atom and volumes by 1.7% on average. Its competing phases and elements may have used any of our builds. Put on one zero, their energies agreed within 0.13 meV per atom in nine of ten, but about one magnetic run in fifty ended in another state."}, "notes": ["A learned potential took the relaxation's first steps, and DFT finished it. No distortion of lower symmetry was looked for, except any that an order of spins or orbitals brings, so the crystal may be unstable against one.", "The values with spin–orbit coupling rest on a further run, with no atom moved. All the others leave it out.", "The hull is built from a list of measured and predicted phases of these elements, in the same method. Most of those were relaxed by a learned potential and then loosely by DFT, which in a few left the potential's cell as it was.", "In our tests the cohesive energies of 22 transition metals missed by 0.4 eV per atom on average, and a compound carries its elements' errors in proportion.", "The states at the Fermi level are averaged over about 0.1 eV.", "A label such as Se1 counts that element's sites, in the structure's order.", "The formation energy is relative to fcc Ag, rhombohedral Sb and trigonal Se.", "Our list of phases has no other structure of this formula, so none was compared."], "structure": {"cell": {"a": 14.621, "b": 3.913, "c": 10.08, "beta": 112.17}, "sites": [["Ag", "4i", 0.1342, 0, 0.3996], ["Sb", "4i", 0.3013, 0, 0.1788], ["Se", "4i", 0.125, 0, 0.9519], ["Se", "4i", 0.2685, 0, 0.6796], ["Se", "4i", 0.4895, 0, 0.6084]], "relaxed_in": "r²SCAN+rVV10", "before_relaxation": {"source": "a calculated one from the Alexandria database", "space_group": "C2/m", "cell": {"a": 15.027, "b": 3.98, "c": 10.137, "beta": 111}, "sites": [["Ag", "4i", 0.1324, 0, 0.4012], ["Sb", "4i", 0.2986, 0, 0.1786], ["Se", "4i", 0.1306, 0, 0.9563], ["Se", "4i", 0.2682, 0, 0.6739], ["Se", "4i", 0.49, 0, 0.6095]]}}, "values": {"formation_energy_eV_per_atom": -0.134, "energy_above_hull_meV_per_atom": 59, "cohesive_energy_eV_per_atom": 2.95, "band_gap_eV": 0.0, "states_at_fermi_level_per_eV_per_atom": 0.57, "unenhanced_sommerfeld_coefficient_mJ_per_K2_per_mol_of_atoms": 1.34, "density_g_per_cm3": 5.8, "volume_Å3_per_atom": 26.71, "magnetic_order": "none", "formation_energy_with_spin_orbit_eV_per_atom": -0.129, "band_gap_with_spin_orbit_eV": 0.0, "states_at_fermi_level_with_spin_orbit_per_eV_per_atom": 0.57, "dimensions_of_bonding": 3, "is_polar": false, "nearest_neighbours_Å": {"Se–Se": 2.32, "Ag–Se": 2.64, "Sb–Se": 2.73}, "neighbours": {"Ag": "5 Se (2 at 2.64, 2 at 2.71 and 1 at 2.76 Å) [AgSe₅ square pyramid]", "Sb": "6 Se at 2.73 to 3.00 Å [SbSe₆ octahedron, uneven bonds, angles 82 to 96°]", "Se1": "3 Sb (1 at 2.73 and 2 at 2.79 Å)", "Se2": "3 Ag (2 at 2.71 and 1 at 2.76 Å) and 2 Sb at 2.83 Å", "Se3": "1 Se at 2.32 Å, 2 Ag at 2.64 Å and 1 Sb at 3.00 Å"}, "shortest_distances_of_other_pairs_Å": {"Ag–Ag": 3.77, "Sb–Sb": 3.87, "Ag–Sb": 3.88}, "lowest_mixture_of_other_formulas": [{"formula": "AgSe2", "space_group": "Pa-3", "share_of_atoms": 0.4, "formation_energy_eV_per_atom": -0.088, "structure_is_by_analogy": true}, {"formula": "Sb2Se3", "space_group": "Pnma", "share_of_atoms": 0.333, "formation_energy_eV_per_atom": -0.289, "structure_is_from": "the Materials Project"}, {"formula": "AgSbSe2", "space_group": "C2/c", "share_of_atoms": 0.267, "formation_energy_eV_per_atom": -0.231, "structure_is_by_analogy": true}], "energy_above_that_mixture_meV_per_atom": 59}, "notes_on_the_results": {"notes": ["Through its 5 Se, Ag shares edges with 4 Ag and 1 Sb, and corners with 6 Sb. Through its 6 Se, Sb shares edges with 1 Ag and 4 Sb, and corners with 6 Ag.", "No lower state came from starting with parallel spins."]}, "run_times": {"relaxation_and_ground_state": ["The learned potential PET-MAD, first guess at the structure, which DFT may not use (10 atoms): 12 s on 4 vCPUs (AMD EPYC).", "r²SCAN+rVV10 single point, 5 runs (10 atoms): from 8 s (120 k-points, light settings) to 63 s (120 k-points, spin-polarised, light settings) on 4 vCPUs (Intel Xeon), summing to 2.2 min.", "r²SCAN+rVV10 relaxation (10 atoms, 144 k-points, 7 steps): 74 s on 4 vCPUs (Intel Xeon Platinum 8375C).", "r²SCAN+rVV10 single point with band energies (10 atoms, 180 k-points, bands at 268 k-points): 64 s on 4 vCPUs (Intel Xeon Platinum 8488C).", "r²SCAN+rVV10 single point with density of states (10 atoms, 81 k-points, 648-point k-mesh for the density of states): 35 s on 4 vCPUs (Intel Xeon 6975P-C).", "r²SCAN+rVV10+SOC single point with density of states (10 atoms, 81 k-points, 648-point k-mesh for the density of states): 4 s on one H100 GPU.", "Together these used 21 vCPU-minutes and 4 s of an H100."]}}